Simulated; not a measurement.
{"formula": "CoRh2Ge4", "space_group": "C2/m", "property": "plasma frequency and Fermi velocity", "method": {"name": "r²SCAN", "program": "The DFT code and BoltzTraP2 26.3.1", "known_error": "In our tests on 28 metals, its plasma frequencies missed the measured ones by 13% in the median and were mostly too high, most of all in the magnets Fe and FeSn, at 1.7 and 2.6 times the measured."}, "notes": ["BoltzTraP2 interpolated the bands from 3844 irreducible k-points. The sums over the Fermi surface are at 300 K, without spin–orbit coupling. The plasma frequency is Drude's, unscreened. All electrons are taken to have one mean free path λ, which isn't calculated. Correlations that make electrons heavier are left out.", "These are the figures of the magnetic order that is given, and can change much with that order.", "The remaining notes are on the crystal's structure and ground state.", "r²SCAN puts the magnetic metals Cr, Fe and Co too low in energy beside many of their compounds, so one that has been made can seem unstable, most of all where that element is among its competing phases."], "caution": "The crystal's structure or ground state is in some doubt; see the notes after the results.", "values": {"plasma_frequency_eV": 3.35, "rms_fermi_velocity_1e5_m_per_s": 4.43, "resistivity_times_mean_free_path_1e-16_ohm_m2": 20.3, "lowest_plasma_frequency_eV": 2.06, "highest_plasma_frequency_eV": 4.7, "resistivity_times_mean_free_path_along_best_axis_1e-16_ohm_m2": 10.9, "resistivity_times_mean_free_path_along_worst_axis_1e-16_ohm_m2": 48.4}, "structure": {"cell": {"a": 11.916, "b": 3.337, "c": 6.274, "beta": 115.74}, "sites": [["Co", "2a", 0, 0, 0], ["Rh", "4i", 0.2566, 0, 0.3084], ["Ge", "4i", 0.1499, 0, 0.8532], ["Ge", "4i", 0.4095, 0, 0.7135]], "relaxed_in": "r²SCAN", "starting_structure": "a calculated one from the Alexandria database"}, "ground_state": {"method": "r²SCAN", "program": "dft", "energy_above_hull_meV_per_atom": 65, "magnetic_order": "antiferromagnetic", "kind_of_order_is_decided_in_this_method": false}, "notes_on_the_results": {"notes": ["The plasma frequency is 4.70 eV along b, 2.72 at 7° from [10−1] and 2.06 at 28° from the normal to the ab plane, with a root mean square of 3.35. On their own k-mesh, these sums have 0.35 states per eV and atom at the Fermi level.", "The resistivity times λ is 10.9 × 10⁻¹⁶ Ω m² along b, 28.1 at 5° from [10−1] and 48.4 at 26° from the normal to the ab plane, with a harmonic mean of 20.3.", "The remaining notes are on the crystal's structure and ground state.", "The magnetic order is undecided, since the lowest states are too close to rank with confidence. DFT often gives a metal weak moments that the real one lacks, so this one's may not be real."]}, "run_times": {"this_property": ["r²SCAN single point with band energies, 15 runs (14 atoms, 432 k-points, spin-polarised): from 63 s (bands at 170 k-points) to 2.3 min (bands at 550 k-points) on 16 vCPUs (AMD EPYC), summing to 27 min.", "BoltzTraP2, band interpolation and Boltzmann transport, 3 runs (14 atoms, 10 bands): from 4 s (170 irreducible k-points) to 7 s (1,346 irreducible k-points) on 4 vCPUs (AMD EPYC), summing to 15 s.", "BoltzTraP2, band interpolation and Boltzmann transport (14 atoms, 10 bands, 3,844 irreducible k-points): 37 s on 32 vCPUs (AMD EPYC).", "Together these used 7.5 vCPU-hours."]}}